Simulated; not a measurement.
{"series": "A free film of a compound in the phase tetragonal (P4₂/nmc) with (110) faces, 6 layers of cations thick, at its crystal's own lattice, with 1 × (O replaced by 2 Cl) on each face of the cell", "what_changes": "the compound", "about": "These values are gathered from the members' own records, and the series may have further members that aren't given here. A pair of members is compared in the methods that have both. The methods disagree on it if two put it in opposite orders, each by more than any stated margin, and it's otherwise too close to tell if one is within that margin. Signs are counted likewise. A percentage is null where the mean size is within the margin. Agreement between methods doesn't show that they're right.", "quantities": [{"quantity": "the film's energy over the compound's usual crystal, against free HCl and H2O at 0 K, in meV per cation", "methods_and_checks": ["Single points, in VASP unless another code is named, on r²SCAN+rVV10 structures that the learned potential PET-MAD searched, at 0 K with static nuclei. One-shot HSE06 is HSE06's energy and levels on r²SCAN+rVV10's orbitals, without self-consistency. It hasn't been checked against measurements. A search with twice the effort, from another seed, found a lower form, by over 0.02 J/m², in 3 of 34 films with an ending or moved ions that keep their phase. The largest gain was 0.09 J/m², or 8% of their mean surface energy. The records give the forms so found, but a film with no such start may have missed as much."], "members": [{"member": "HfO2", "note": "It has left its phase, as it was cut, and its middle fits the monoclinic (P2₁/c) crystal."}, {"member": "ZrO2", "note": "A film that we count as having left this phase is 0.30 J/m² lower in r²SCAN+rVV10. Any faces with which it leaves its phase are passed over, so its faces needn't be those that it has at other thicknesses. It was cut through a plane of cations, which left at least one face grooved or stepped, with its outer plane only partly filled. Its layers here are equal groups of cations in order of their heights as cut, and one may span two planes. It lies on another cut of the crystal than the one that breaks the fewest bonds, on which it ended higher or left its phase. Like films may lie on either cut, and a difference between them can be mainly due to that. The bare film that its change counts from lies on another cut of the crystal, so that change includes rearranging the film from one cut to the other. The bare film that its change counts from is only metastable, 0.54 J/m² over one that has left the phase, in r²SCAN+rVV10.", "r²SCAN+rVV10": 323.6, "r²SCAN": 304.4, "PBEsol": 288.6, "LDA": 300.6, "one-shot HSE06": 290.0, "HSE06": 288.4}, {"member": "Hf0.5Zr0.5O2", "note": "It has left its phase, as it was cut, and its middle fits the monoclinic (P2₁/c) crystal. The bare film that its change counts from is only metastable, 0.64 J/m² over one that has left the phase, in r²SCAN+rVV10."}]}, {"quantity": "the film's gap, in eV", "methods_and_checks": ["Single points, in VASP unless another code is named, on r²SCAN+rVV10 structures that the learned potential PET-MAD searched, at 0 K with static nuclei. One-shot HSE06 is HSE06's energy and levels on r²SCAN+rVV10's orbitals, without self-consistency. The crystals' ionisation energies in HSE06, one-shot or self-consistent, against 9 from photoemission on oxides and GaN: 7% off on average (our mark is 10%), and 3 are too large in size; the changes between them are 71% off (mark 50%), and 24 of 27 go the right way. This missed our marks. A search with twice the effort, from another seed, found a lower form, by over 0.02 J/m², in 3 of 34 films with an ending or moved ions that keep their phase. The largest gain was 0.09 J/m², or 8% of their mean surface energy. The records give the forms so found, but a film with no such start may have missed as much. One-shot gaps are wider than self-consistent ones by 10% in TiO2, 32% in CeO2, and within 5% of them in our other compounds that had both."], "members": [{"member": "HfO2", "note": "It has left its phase, as it was cut, and its middle fits the monoclinic (P2₁/c) crystal."}, {"member": "ZrO2", "note": "A film that we count as having left this phase is 0.30 J/m² lower in r²SCAN+rVV10. Any faces with which it leaves its phase are passed over, so its faces needn't be those that it has at other thicknesses. It was cut through a plane of cations, which left at least one face grooved or stepped, with its outer plane only partly filled. Its layers here are equal groups of cations in order of their heights as cut, and one may span two planes. It lies on another cut of the crystal than the one that breaks the fewest bonds, on which it ended higher or left its phase. Like films may lie on either cut, and a difference between them can be mainly due to that. The bare film that its change counts from lies on another cut of the crystal, so that change includes rearranging the film from one cut to the other. The bare film that its change counts from is only metastable, 0.54 J/m² over one that has left the phase, in r²SCAN+rVV10.", "r²SCAN+rVV10": 4.26, "one-shot HSE06": 5.48, "HSE06": 5.35}, {"member": "Hf0.5Zr0.5O2", "note": "It has left its phase, as it was cut, and its middle fits the monoclinic (P2₁/c) crystal. The bare film that its change counts from is only metastable, 0.64 J/m² over one that has left the phase, in r²SCAN+rVV10."}]}, {"quantity": "the energy of the change from the bare film, against free HCl and H2O at 0 K, in eV for each (O replaced by 2 Cl)", "methods_and_checks": ["Single points, in VASP unless another code is named, on r²SCAN+rVV10 structures that the learned potential PET-MAD searched, at 0 K with static nuclei. One-shot HSE06 is HSE06's energy and levels on r²SCAN+rVV10's orbitals, without self-consistency. It hasn't been checked against measurements. A search with twice the effort, from another seed, found a lower form, by over 0.02 J/m², in 3 of 34 films with an ending or moved ions that keep their phase. The largest gain was 0.09 J/m², or 8% of their mean surface energy. The records give the forms so found, but a film with no such start may have missed as much."], "members": [{"member": "HfO2", "note": "It has left its phase, as it was cut, and its middle fits the monoclinic (P2₁/c) crystal."}, {"member": "ZrO2", "note": "A film that we count as having left this phase is 0.30 J/m² lower in r²SCAN+rVV10. Any faces with which it leaves its phase are passed over, so its faces needn't be those that it has at other thicknesses. It was cut through a plane of cations, which left at least one face grooved or stepped, with its outer plane only partly filled. Its layers here are equal groups of cations in order of their heights as cut, and one may span two planes. It lies on another cut of the crystal than the one that breaks the fewest bonds, on which it ended higher or left its phase. Like films may lie on either cut, and a difference between them can be mainly due to that. The bare film that its change counts from lies on another cut of the crystal, so that change includes rearranging the film from one cut to the other. The bare film that its change counts from is only metastable, 0.54 J/m² over one that has left the phase, in r²SCAN+rVV10.", "r²SCAN+rVV10": -1.952, "r²SCAN": -1.746, "PBEsol": -1.753, "LDA": -2.078, "one-shot HSE06": -1.787, "HSE06": -1.788}, {"member": "Hf0.5Zr0.5O2", "note": "It has left its phase, as it was cut, and its middle fits the monoclinic (P2₁/c) crystal. The bare film that its change counts from is only metastable, 0.64 J/m² over one that has left the phase, in r²SCAN+rVV10."}]}]}